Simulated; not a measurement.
{"formula": "Tl3TaS4", "space_group": "I-43m", "property": "Pockels effect", "method": {"name": "r²SCAN perturbation theory for χ⁽²⁾, the Raman tensors and the Born charges, and r²SCAN+rVV10 finite displacements for the vibrations at Γ, in a clamped cell at 0 K and at low optical frequency", "program": "The DFT code, with our own scripts for combining those by Veithen, Gonze and Ghosez's formula", "known_error": "In our tests on ten bulk crystals with gaps over 1.5 eV in r²SCAN, a main entry was typically 16% from the measured one and 0.6 to 1.3 times it, but three or four times off against films of AlN and GaN, and other entries were rougher."}, "notes": ["r is in Voigt's notation, with x, y and z along a, b and c. Symmetry gives the entries that aren't listed, and all change sign in the inverted crystal.", "Each largest value is over all polarisations of the light and directions of the field. The field's sense, which isn't given, is the one that makes r positive, and its parts' signs follow that.", "A field E changes the refractive index n by −n³rE/2.", "A direction in square brackets is a lattice vector's.", "The tests that give the known error had no compound of Tl.", "The values leave out spin–orbit coupling.", "The remaining notes are on the crystal's structure and ground state.", "The gap in r²SCAN+rVV10 is typically 20 to 30% too narrow, by our tests.", "With spin–orbit coupling a gap in r²SCAN+rVV10 is usually too narrow, so it needn't be nearer the real one than the gap without."], "structure": {"cell": {"a": 7.652}, "sites": [["Tl", "6b", 0, 0.5, 0.5], ["Ta", "2a", 0, 0, 0], ["S", "8c", 0.1718, 0.1718, 0.1718]], "relaxed_in": "r²SCAN+rVV10", "starting_structure": "a measured one from the Crystallography Open Database"}, "values": {"largest_r_pm_per_V": 0.23, "largest_n3r_pm_per_V": 3.71, "largest_n3r_over_the_permittivity_along_the_field_pm_per_V": 0.22, "of_the_largest_r": {"light_polarised": "along [111]", "field": "along [111]", "electrons_part_pm_per_V": -0.94, "ions_part_pm_per_V": 1.17, "clamped_permittivity_along_the_field": 16.9, "vibrations_that_give_most": [{"frequency_cm-1": 29, "part_pm_per_V": 0.85, "kinetic_energy": "86% on Tl and 11% on Ta"}, {"frequency_cm-1": 69, "part_pm_per_V": 0.67, "kinetic_energy": "46% on Tl, 35% on Ta and 19% on S"}, {"frequency_cm-1": 400, "part_pm_per_V": -0.39, "kinetic_energy": "78% on S and 22% on Ta"}]}, "r_pm_per_V": {"r41": 0.2}, "electrons_parts_pm_per_V": {"r41": -0.81}, "ions_parts_pm_per_V": {"r41": 1.01}, "refractive_index": 2.526}, "ground_state": {"method": "r²SCAN+rVV10", "program": "dft", "energy_above_hull_meV_per_atom": 0, "magnetic_order": "none"}, "notes_on_the_results": {"notes": ["The electrons' response keeps r²SCAN's own gap, which is about 2.8 eV on its k-mesh, though a mesh can miss the band edges. The cell is clamped, as above its acoustic resonances, so the part that a piezoelectric strain adds is left out.", "An assumed error of 0.06 eV/Å² in the force constants could change the largest r by about 0.12 pm/V.", "The product n³r is largest for about the same light and field as r.", "The ratio of n³r to the clamped permittivity along the field is largest for about the same light and field as r."]}, "run_times": {"this_property": ["r²SCAN DFPT Raman tensors and χ⁽²⁾ with their ground state (8 atoms, 4×4×4 k-mesh, 6×6×6 k-mesh for the density and further k-points of its own for the field's response): 26 s on 16 vCPUs (AMD EPYC).", "r²SCAN+rVV10 finite-difference Γ-point phonons with their ground state (8 atoms, 4×4×4 k-mesh): 21 s on 16 vCPUs (AMD EPYC).", "r²SCAN DFPT permittivity and Born charges with their ground state (8 atoms, 4×4×4 k-mesh, further k-points of its own for the field's response): 15 s on 4 vCPUs (AMD EPYC).", "Together these used 14 vCPU-minutes."]}}